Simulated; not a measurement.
{"material": "amorphous Sn₄₃Ge₂₉In₂₈ oxide", "nominal_atomic_percent": {"Ge": 10.14, "In": 9.79, "O": 65.03, "Sn": 15.03}, "how_its_cells_were_made": "The learned potential PET-MAD-S 1.6 cooled 6 melts of about 101 atoms (starting temperature 3400 to 4000 K) at 74 to 89 K/ps, with its pressure corrected to DFT's, to 45% of their starting temperature, and then to 300 K in a few ps. VASP, in r²SCAN+rVV10 without spin, then relaxed each glass's atoms and volume at 0 K. Springs kept the hot anions from pairing. So fast a quench leaves more disorder than a real glass has, and the composition may really crystallise or unmix.", "cell": "Number 3 of 6. One cell's values scatter about the glass's.", "atoms_in_the_cell": {"Ge": 10, "In": 10, "O": 65, "Sn": 15}, "structure": {"method": "A learned potential's quench, last relaxed in r²SCAN+rVV10 by our DFT code.", "cubic_cell_side_angstrom": 10.845, "positions_angstrom": {"Ge": [[7.6, 10.35, 10.74], [7.9, 1.97, 6.06], [7.63, 7.81, 8.12], [3.91, 6.04, 4.23], [0.18, 8.67, 8.27], [5.2, 3.83, 9.21], [6.71, 10.55, 8.03], [9.2, 9.46, 4.21], [2.13, 10.4, 6.59], [1.62, 1.9, 1.66]], "In": [[4.8, 0.93, 10.61], [9.42, 5.13, 9.6], [9.35, 1.37, 9.29], [4.75, 8.3, 6.14], [6.27, 8.37, 2.98], [3.72, 0.26, 4.14], [9.59, 6.39, 6.11], [10.79, 3.33, 7.24], [1.86, 3.79, 9.99], [6.14, 5.03, 6.37]], "O": [[0.4, 2.34, 9.24], [10.15, 10.33, 2.94], [8.61, 1.54, 4.44], [7.53, 9.95, 3.65], [2.94, 1.76, 10.26], [3.79, 4.7, 9.94], [7.87, 2.76, 2.22], [2.03, 1.23, 7.34], [3.9, 4.92, 6.68], [9.55, 4.88, 7.57], [5.2, 7.48, 1.19], [9.82, 10.4, 5.53], [5.81, 2.77, 10.5], [2.56, 9.85, 8.59], [3.4, 6.54, 2.61], [5.16, 10.48, 8.9], [5.97, 7.72, 9.42], [5.43, 7.23, 4.55], [1.76, 3.53, 1.16], [8.67, 3.22, 10.03], [1.67, 0.11, 4.86], [9.25, 1.89, 7.2], [2.67, 4.48, 4.0], [7.48, 6.62, 6.73], [5.49, 1.47, 3.65], [7.12, 3.4, 5.67], [6.39, 4.72, 8.39], [7.3, 0.85, 9.42], [6.17, 5.28, 0.17], [6.54, 8.99, 7.07], [7.88, 9.47, 9.04], [1.03, 9.06, 6.7], [8.71, 5.27, 0.87], [0.36, 2.2, 2.88], [8.34, 6.9, 9.55], [0.38, 8.57, 10.18], [3.79, 7.48, 7.81], [0.43, 5.81, 2.41], [6.49, 0.44, 1.06], [0.45, 2.84, 5.31], [5.17, 4.76, 4.37], [7.37, 6.76, 2.37], [9.89, 7.77, 1.33], [6.8, 0.72, 6.61], [3.13, 1.51, 2.5], [7.42, 8.93, 0.9], [1.44, 8.62, 1.82], [4.58, 2.53, 8.19], [3.86, 9.77, 0.19], [4.71, 3.9, 1.79], [0.74, 5.62, 5.74], [10.74, 10.54, 8.69], [0.94, 6.99, 8.24], [9.28, 7.73, 4.3], [9.23, 0.08, 0.29], [3.0, 7.1, 5.32], [1.05, 0.48, 0.66], [3.82, 10.13, 6.04], [1.82, 4.12, 7.84], [9.5, 5.04, 4.22], [3.63, 2.18, 5.17], [9.45, 8.1, 7.5], [2.87, 7.03, 0.14], [4.41, 9.44, 3.09], [0.49, 5.36, 10.33]], "Sn": [[7.08, 7.06, 0.26], [2.26, 6.21, 7.01], [7.37, 3.69, 0.62], [3.42, 8.47, 1.66], [0.84, 6.92, 0.62], [1.59, 0.6, 9.36], [4.24, 3.15, 3.51], [10.74, 1.04, 4.46], [4.26, 5.6, 0.91], [0.65, 4.48, 4.01], [4.16, 8.71, 9.32], [7.25, 1.06, 2.92], [10.66, 9.69, 1.05], [3.22, 2.97, 6.88], [9.27, 6.28, 2.64]]}}, "density": {"method": "The volume that VASP's r²SCAN+rVV10 gave after the learned potential's quench.", "known_error": "It was 4% from the measured density (root mean square) in 45 oxide glasses and dense films.", "g_per_cm3": 6.11}, "thermal_conductivity": {"method": "Calculated by the harmonic theory of Allen and Feldman, in r²SCAN+rVV10 without spin, by our plane-wave PAW DFT code. That relaxed the cell's atoms again at its volume, to 0.003 eV/Å, and found its force constants by perturbation theory, at 500 eV and Γ. They were interpolated to 4×4×4 wavevectors, with the long-ranged forces of the Born charges. A mode's diffusivity sums its couplings to the others by the heat flux, and we gave that sum's delta function a Gaussian's standard deviation of 1.1 meV, which is four spacings of the lower half of the modes. The modes have Bose–Einstein statistics, and the structure is frozen at every temperature. Anharmonicity, the long free paths of sound waves, any electrons' heat and a film's interfaces are left out.", "known_error": "It usually reads low, and it failed its check on films. For about 55 bulk oxide glasses at room temperature, it gave a median 0.8 of the measured value, and 0.65 to 1.1 for eight in ten. About a quarter of those were measured as diffusivities, which we multiplied by our own heat capacities. For 19 oxide and nitride films the median was 0.8 too, but that range was 0.5 to 1.6, and it predicted the changes between one laboratory's films no better than assuming none. In–Zn and In–Ga–Zn oxides read 0.45 to 0.75, and no oxide of Hf or Zr could be checked. Other temperatures are nearly unchecked, and the cold values can be much lower still, as Si₃N₄'s was at 100 K.", "at_300_k_w_per_m_k": 0.726, "along_x_y_and_z_at_300_k_w_per_m_k": [0.703, 0.754, 0.721], "by_temperature_w_per_m_k": {"100 K": 0.397, "150 K": 0.526, "200 K": 0.617, "250 K": 0.681, "300 K": 0.726, "400 K": 0.782, "500 K": 0.813, "600 K": 0.831}}, "dielectric_response": {"method": "Perturbation theory in r²SCAN+rVV10 by our DFT code, on a shifted 2×2×2 mesh, with the ions' part from the harmonic modes at Γ. One soft mode can dominate that part in a cell.", "known_error": "These weren't themselves checked against measurements. In 356 oxide cells both constants were a median 2% above those of a method in VASP, whose static constant erred by about 25% against measured oxides. That one was 1.6 to 1.8 times too high for five of nine films with much La or Zr, and only 0.4 to 0.6 of the four highest measured constants, those of Nb₂O₅, SrTa₂O₆, LaLuO₃ and a bismuth borate.", "electronic_dielectric_constant": 4.05, "static_dielectric_constant": 13.1, "mean_born_charges_e": {"Ge": 3.61, "In": 3.38, "O": -2.01, "Sn": 4.06}}, "run_times": ["r²SCAN+rVV10 relaxation, perturbation theory with a field and Allen–Feldman sums in our DFT code (100 atoms): 715 s on 16 vCPUs (AMD EPYC)."]}